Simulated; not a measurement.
{"formula": "Ge3TeSe2", "space_group": "P3m1", "property": "point defect", "of": {"defect": "Co on Ge's site", "site": ["Ge", "1b", "1/3", "2/3", 0.323]}, "method": {"name": "HSE06 supercell at one k-point, with the atoms held where r²SCAN+rVV10 left them after a search in PBEsol, and corrected for its size", "program": "VASP 6.6.1, with our DFT code for the band gap and the permittivities, our DFT code for the step to the valence-band top, and pydefect 0.10.1 for the correction", "known_error": "Twelve levels of V to Ni in five semiconductors, none an oxide or halide, lay 0.2 eV too near the valence band on average and up to 0.75. Any check of this hybrid's levels against measurement, here or in the notes, used r²SCAN's step from the supercell's highest filled level to the valence-band top. None was repeated with the hybrid's own step, which is used here. That step is calculated in our DFT code, and is taken to be the same in VASP."}, "notes": ["Charges from +3 to −1 were calculated, in a supercell of 54 atoms whose images lie 12.0 Å apart. There, at one mean-value k-point, away from Γ, VASP relaxed 30 defect structures with PBEsol, and then, with r²SCAN+rVV10, the best at each charge that the defect held. A relaxation stops, often at its first step in the second functional, once it is predicted to gain under 4 meV more in the first or 8 meV in the second, and that gain is counted. One that runs out of steps may have up to 50 meV left. The size correction (after Kumagai and Oba) uses a static permittivity of 35 to 99 by axis. Of three sites it is on the one that is lowest at a charge of +1, by 0.36 and 0.44 eV in PBEsol. Its other charges were started only there, and on another site its levels may differ.", "Where Co has a partly filled d or f shell, its levels are less sure, since its structures and spins come from semilocal functionals, and a hybrid too can misplace such a shell.", "Only the nearest neighbours are listed, so longer bonds may be left out.", "The remaining notes are on the crystal's structure and ground state.", "Without spin–orbit coupling, a narrow gap in r²SCAN+rVV10 of a compound of Sb, Te, Hg or Tl can be too wide as well as too narrow.", "With spin–orbit coupling a gap in r²SCAN+rVV10 is usually too narrow, so it needn't be nearer the real one than the gap without."], "structure": {"cell": {"a": 4.007, "c": 10.456}, "sites": [["Ge", "1a", 0, 0, 0], ["Ge", "1b", "1/3", "2/3", 0.323], ["Ge", "1c", "2/3", "1/3", 0.6801], ["Te", "1a", 0, 0, 0.4702], ["Se", "1b", "1/3", "2/3", 0.8038], ["Se", "1c", "2/3", "1/3", 0.1246]], "relaxed_in": "r²SCAN+rVV10", "starting_structure": "a calculated one from the Open Quantum Materials Database"}, "values": {"host_band_gap_eV": 0.69, "stable_charges": [0, -1], "transition_levels": [{"charges": "0/-1", "above_valence_band_eV": 0.35, "below_conduction_band_eV": 0.35}]}, "ground_state": {"method": "r²SCAN+rVV10", "program": "our DFT code", "energy_above_hull_meV_per_atom": 55, "magnetic_order": "none"}, "notes_on_the_results": {"notes": ["VASP then ran HSE06 on four of the defect's structures and on the perfect cell, with the atoms held. Those are the states that were stable in r²SCAN or might become so, with any other spin that lay lowest in PBEsol but that neither of the two could hold, and the hybrid hasn't tested any other charge. The valence-band top is the perfect cell's highest level, moved by HSE06's own step from its k-point to the true top, and the gap of 0.7 eV is HSE06's by our DFT code. These values leave out spin–orbit coupling, which narrows the ground state's gap by 0.12 eV. The step from the perfect cell's highest filled level to the valence-band top is 0.16 eV, by two HSE06 runs in our DFT code on r²SCAN+rVV10's structures: the perfect supercell at its one k-point, and the crystal's own cell on a k-mesh. Having only one k-point shifts that level, usually downwards through the exact exchange, and counting the step from it cancels that error.", "As the Fermi level rises through the gap, the defect's charge goes from 0 to −1. (0/−1) lies 0.35 eV above the valence-band top and 0.35 eV below the conduction-band bottom. No positive state was found to be stable in the gap (though the crossing (+1/0) lies only 0.14 eV inside the valence band).", "Counting from the valence-band top, the study from r²SCAN+rVV10's energies, in the same gap, has (0/−1) at 0.16 eV.", "At a charge of 0, with three unpaired electrons and 91% of the atoms' spin on one Co, it has 3 Te at 2.67 Å and 3 Se at 2.83 to 3.07 Å, where Ge had 3 Te at 2.78 Å and 3 Se at 3.11 Å. At a charge of −1, with two unpaired electrons and 96% of the atoms' spin on one Co, it has 3 Te at 2.58 to 2.65 Å and 3 Se at 2.85 to 3.21 Å, where Ge had 3 Te at 2.78 Å and 3 Se at 3.11 Å."]}, "run_times": {"this_property": ["Our DFT code, r²SCAN single point, 2 runs (6 atoms): 5 s (72 k-points) and 8 s (243 k-points) on 4 vCPUs.", "Our DFT code, r²SCAN single point with band energies (6 atoms, 192 k-points, bands at 124 k-points): 11 s on 16 vCPUs (Intel Xeon).", "Our DFT code, r²SCAN single point with band energies, 2 runs (6 atoms, 192 k-points): 6 s (bands at 15 k-points) and 14 s (bands at 39 k-points) on 4 vCPUs.", "Our DFT code, HSE06 single point with band energies, 2 runs (6 atoms, 144 k-points): 58 s (bands at 1 k-point) and 1.9 min (bands at 5 k-points) on 16 vCPUs.", "Our DFT code, r²SCAN single point with band energies (6 atoms, 144 k-points, bands at 4 k-points): 9 s on 4 vCPUs (Intel Xeon Platinum 8488C).", "Our DFT code, r²SCAN DFPT Γ-point phonons, permittivity and Born charges with their ground state (6 atoms, 243 k-points, 1,125-point k-mesh for the density and further k-points of its own for the field's response): 12 min on 4 vCPUs (Intel Xeon Platinum 8488C).", "pydefect, finite-size charge corrections, 38 runs: 2 to 3 s each on 4 vCPUs, summing to 85 s.", "Our DFT code, HSE06 single point of the perfect supercell for the step to the valence-band top (54 atoms, 1 k-point): 30 s on 16 vCPUs (Intel Xeon).", "Our DFT code, HSE06 single point with band edges for the step to the valence-band top (6 atoms, 147 k-points): 78 s on 16 vCPUs (Intel Xeon).", "Its runs, timed or not, include those on the perfect crystal, and the semilocal search for the defect's structures."]}}